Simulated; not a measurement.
{"formula": "CaCrO2Br", "space_group": "C2/m", "property": "magnetic ground state among collinear orders", "method": {"name": "r²SCAN+U (U = 1 eV on Cr)", "program": "dft", "known_error": "On oxides and halides with a U in our tests, it told rightly whether a magnet has a net moment or is an antiferromagnet in 158 of 184, missed measured ordered moments by 0.3 μB on average, and gave an order to 10 of 11 that really have none. Its competing phases and elements may have used any of our builds. Put on one zero, their energies agreed within 0.13 meV per atom in nine of ten, but about one magnetic run in fifty ended in another state."}, "notes": ["The moments are spins alone, and a site's is that within a sphere whose radius is about 0.4 of its atom's shortest bond.", "In our tests on oxides, the gap in r²SCAN with a U missed measured ones by 0.5 eV on average, and was about as often too wide as too narrow."], "caution": "Some of these results are doubtful; see the notes after them.", "structure": {"cell": {"a": 9.941, "b": 3.939, "c": 8.974, "beta": 106.42}, "sites": [["Ca", "4i", 0.087, 0, 0.2679], ["Cr", "4i", 0.3508, 0, 0.9777], ["O", "4i", 0.1799, 0, 0.0486], ["O", "4i", 0.4864, 0, 0.8517], ["Br", "4i", 0.1723, 0, 0.6337]], "relaxed_in": "r²SCAN+U (U = 1 eV on Cr)", "starting_structure": "a guess, made by putting other elements into a structure that a learned potential had relaxed, and scaling its cell"}, "values": {"magnetic_order": "antiferromagnetic", "kind_of_order_is_decided_in_this_method": true, "net_moment_μB_per_formula_unit": 0.0, "site_moments_μB": {"Cr": [2.32, -2.32]}, "list_of_orders": [{"order": "spins opposed in all of the Cr–Cr pairs at 2.91 Å, all at 2.93 Å, none at 3.94 Å and none at 8.38 Å", "energy_meV_per_magnetic_atom": -19.0}, {"order": "the ground state's order (spins opposed in all of the Cr–Cr pairs at 2.91 Å, all at 2.93 Å, none at 3.94 Å and all at 8.38 Å)", "energy_meV_per_magnetic_atom": -19.0}, {"order": "spins opposed in none of the Cr–Cr pairs at 2.91 Å, all at 2.93 Å, none at 3.94 Å and all at 8.38 Å", "energy_meV_per_magnetic_atom": -10.8}, {"order": "spins opposed in none of the Cr–Cr pairs at 2.91 Å, all at 2.93 Å, none at 3.94 Å and none at 8.38 Å", "energy_meV_per_magnetic_atom": -10.7}, {"order": "spins opposed in all of the Cr–Cr pairs at 2.91 Å, half at 2.93 Å, all at 3.94 Å and half at 8.38 Å", "energy_meV_per_magnetic_atom": -7.6}, {"order": "parallel spins", "energy_meV_per_magnetic_atom": 0}]}, "ground_state": {"method": "r²SCAN+U", "program": "dft", "energy_above_hull_meV_per_atom": 93}, "notes_on_the_results": {"notes": ["By their coarse meshes of k-points, the list's energies can be several meV off.", "Spins are opposed in all of the Cr–Cr pairs at 2.88 Å and in all at 2.92 Å. The spins form alternating (100) layers, 1.9 to 2.8 Å apart. The pairs that O bridges at over 140° are Cr–O–Cr at 3.94 Å (161°), all parallel.", "This is the lowest state found from 11 collinear starts. The list's distances and energies, per Cr, are from rougher runs with fewer k-points, on the structure relaxed from parallel spins. With the two compared states relaxed and with the full k-points, this state lies 23 meV per Cr below parallel spins. The list leaves out further states, from −8.1 up."]}}